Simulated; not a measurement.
{"formula": "BiAuSeS", "space_group": "R3m", "property": "refractive index and optical absorption", "method": {"name": "r²SCAN with spin–orbit coupling, by independent particles, with the shift that would give HSE06's gap without the coupling, and without excitons, local fields or phonons", "program": "dft", "known_error": "In our tests it missed 15 measured gaps of compounds of Tl, Pb or Bi by 0.4 eV on average, mostly too low, and eight refractive indices were 4% too high."}, "notes": ["Each transition is smeared by 0.1 eV, which limits how well an onset is placed.", "The remaining notes are on the crystal's structure and ground state.", "Without spin–orbit coupling, the gap in r²SCAN+rVV10 of a compound of Pb, Bi or Po can be far wider than the real one, as it is in PbTe and Bi₂Te₃.", "With spin–orbit coupling a gap in r²SCAN+rVV10 is usually too narrow, so it needn't be nearer the real one than the gap without."], "caution": "Some of these results are doubtful; see the notes after them.", "structure": {"cell": {"a": 4.242, "c": 22.924}, "sites": [["Bi", "3a", 0, 0, 0], ["Au", "3a", 0, 0, 0.4933], ["Se", "3a", 0, 0, 0.5974], ["S", "3a", 0, 0, 0.3946]], "relaxed_in": "r²SCAN+rVV10", "starting_structure": "a calculated one from the Alexandria database"}, "values": {"refractive_index_at_long_wavelengths": 3.24, "electronic_permittivity": 10.5, "refractive_index_at_589_nm": 4.19, "refractive_index_at_589_nm_by_polarisation": {"across c": 4.08, "along c": 4.43}, "birefringence_at_long_wavelengths": 0.223, "birefringence_at_589_nm": 0.354, "abbe_number": null, "onset_of_direct_absorption_at_1_per_μm_eV": 1.49, "onset_above_band_gap_eV": 0.74, "onset_of_direct_absorption_at_10_per_μm_eV": 1.97, "direct_absorption_at_589_nm_per_μm": 20, "efficiency_of_an_ideal_solar_cell_0.5_μm_thick_by_direct_absorption_percent": 12.2}, "ground_state": {"method": "r²SCAN+rVV10", "program": "dft", "energy_above_hull_meV_per_atom": 126, "magnetic_order": "none"}, "notes_on_the_results": {"notes": ["Every transition is moved up by 0.45 eV, which without the coupling would make the least direct gap 2.14 eV, as in HSE06. The coupling narrows r²SCAN's least direct gap by 0.71 eV, to 0.98 eV, which the shift makes 1.43 eV. It narrows r²SCAN's band gap by 0.59 eV, and the same change turns the 1.34 eV in HSE06 into 0.75 eV.", "Some polarisation reaches 1 per μm at 1.46 eV, and at 1.81 eV all of them do, a spread of 0.36 eV. By axis, it is first reached at 1.46 eV across c and 1.81 eV along c.", "Up to 8 eV, the mean ε₂, smoothed by 0.1 eV, has peaks of 15 at 2.7 eV and 13 at 4.2 eV.", "Light of 589 nm lies above the direct gap, so the index there is the real part of a complex one, which we haven't tested and which can change fast with the wavelength. The mean index rises by 0.1030 from 656 to 486 nm, for an Abbe number of 30.9, which doesn't count, since the crystal absorbs at or near those wavelengths.", "Sunlight (AM1.5G) offers 57.6 mA/cm² above the band gap of 0.75 eV, of which a film 500 nm thick on a mirror, with no reflection at its front, absorbs 29.2 by direct transitions. With only the radiative loss of a perfect absorber with that gap, a film's efficiency would be 12.2%. With so indirect a gap a real film also absorbs with a phonon's help, as silicon does, and could be far more efficient.", "Without the coupling, by the same functional and shift, absorption would reach 1 per μm at 2.15 eV, which is 0.81 eV above its band gap of 1.34 eV; the spread between polarisations would be 0.48 eV; the index at 589 nm would be 3.62; a film's efficiency would be 10.5%."]}, "run_times": {"this_property": ["r²SCAN single point, 2 runs (4 atoms): 6 s (81 k-points) and 12 s (392 k-points) on 4 vCPUs (AMD EPYC).", "r²SCAN single point with band energies, 3 runs (4 atoms, 242 k-points): from 9 s (bands at 19 k-points) to 18 s (bands at 151 k-points) on 4 vCPUs (AMD EPYC), summing to 41 s.", "HSE06 single point with band energies (4 atoms, 196 k-points, bands at 4 k-points): 27 s on 16 vCPUs (AMD EPYC).", "r²SCAN+SOC single point with band energies (4 atoms, 196 k-points, with a search for the band edges over many further k-points): 12 s on 16 vCPUs (AMD EPYC).", "r²SCAN+SOC single point with independent-particle optics (4 atoms, 392 k-points, 25,088-point k-mesh for the optics, 44 empty bands): 12 min on 32 vCPUs (AMD EPYC).", "r²SCAN single point with independent-particle optics (4 atoms, 392 k-points, 25,088-point k-mesh for the optics, 22 empty bands): 3.2 min on 16 vCPUs (AMD EPYC).", "r²SCAN single point with independent-particle optics (4 atoms, 338 k-points, 22 empty bands, k·p interpolation between the k-points): 14 min on 4 vCPUs (AMD EPYC).", "Together these used 8.2 vCPU-hours."]}}